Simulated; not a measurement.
{"formula": "Hg2AsF6", "space_group": "C2/m", "property": "plasma frequency and Fermi velocity", "method": {"name": "r²SCAN+rVV10", "program": "The DFT code and BoltzTraP2 26.3.1", "known_error": "In our tests on 28 metals, its plasma frequencies missed the measured ones by 13% in the median and were mostly too high, most of all in the magnets Fe and FeSn, at 1.7 and 2.6 times the measured."}, "notes": ["BoltzTraP2 interpolated the bands from 1162 irreducible k-points. The sums over the Fermi surface are at 300 K, without spin–orbit coupling. The plasma frequency is Drude's, unscreened. All electrons are taken to have one mean free path λ, which isn't calculated. Correlations that make electrons heavier are left out."], "caution": "Some of these results are doubtful; see the notes after them.", "values": {"plasma_frequency_eV": 3.45, "rms_fermi_velocity_1e5_m_per_s": 12.7, "resistivity_times_mean_free_path_1e-16_ohm_m2": 52.4, "lowest_plasma_frequency_eV": 0.21, "highest_plasma_frequency_eV": 5.96, "resistivity_times_mean_free_path_along_best_axis_1e-16_ohm_m2": 17.5, "resistivity_times_mean_free_path_along_worst_axis_1e-16_ohm_m2": null}, "structure": {"cell": {"a": 5.244, "b": 9.751, "c": 5.564, "beta": 92.87}, "sites": [["Hg", "4g", 0, 0.2781, 0], ["As", "2c", 0, 0, 0.5], ["F", "4h", 0, 0.1784, 0.5], ["F", "4i", 0.1825, 0, 0.2463], ["F", "4i", 0.2771, 0, 0.6865]], "relaxed_in": "r²SCAN+rVV10", "starting_structure": "a calculated one from the Materials Project"}, "ground_state": {"method": "r²SCAN+rVV10", "program": "dft", "energy_above_hull_meV_per_atom": 1, "magnetic_order": "none"}, "notes_on_the_results": {"notes": ["The plasma frequency is 5.96 eV along a, 0.29 along b and 0.21 normal to the ab plane, with a root mean square of 3.45. On their own k-mesh, these sums have 0.044 states per eV and atom at the Fermi level.", "The resistivity times λ is 17.5 × 10⁻¹⁶ Ω m² along a, 7400 along b and 14000 normal to the ab plane, with a harmonic mean of 52.4. A product of over 999 isn't given as a value, since it is only rough, and the k-mesh's noise can make it far too low.", "Its free electrons move almost only along one direction. Such a metal often opens a gap by a Peierls distortion, which needs a larger cell or less symmetry than the relaxation allows.", "The remaining notes are on the crystal's structure and ground state.", "The crystal's relaxation began in space group P2_1/c with 36 atoms in the primitive cell, and ended within 0.03 Å of the higher symmetry of space group C2/m."]}, "run_times": {"this_property": ["r²SCAN+rVV10 single point with band energies, 5 runs (9 atoms, 320 k-points): from 9 s (bands at 159 k-points) to 15 s (bands at 320 k-points) on 16 vCPUs (AMD EPYC), summing to 64 s.", "BoltzTraP2, band interpolation and Boltzmann transport, 3 runs (9 atoms, 1 band): from 2 s (424 irreducible k-points) to 7 s (1,162 irreducible k-points) on 4 vCPUs (AMD EPYC), summing to 12 s.", "Together these used 18 vCPU-minutes."]}}